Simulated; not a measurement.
{"formula": "KLiSbCl6", "space_group": "P-31c", "property": "magnetic ground state among collinear orders", "method": {"name": "r²SCAN+rVV10", "program": "dft", "known_error": "On insulators without a U in our tests, it told rightly whether a magnet has a net moment or is an antiferromagnet in 124 of 135, missed measured ordered moments by 0.4 μB on average, and gave an order to 9 of 22 that really have none. Its competing phases and elements may have used any of our builds. Put on one zero, their energies agreed within 0.13 meV per atom in nine of ten, but about one magnetic run in fifty ended in another state."}, "notes": ["The moments are spins alone, and a site's is that within a sphere whose radius is about 0.4 of its atom's shortest bond.", "The values with spin–orbit coupling rest on a further run, with no atom moved and the spins started along c. All the others leave it out."], "caution": "Some of these results are doubtful; see the notes after them.", "structure": {"cell": {"a": 6.558, "c": 13.415}, "sites": [["K", "2b", 0, 0, 0], ["Li", "2c", "1/3", "2/3", 0.25], ["Sb", "2d", "2/3", "1/3", 0.25], ["Cl", "12i", 0.0029, 0.3707, 0.6416]], "relaxed_in": "r²SCAN+rVV10", "starting_structure": "a calculated one from the Alexandria database"}, "values": {"magnetic_order": "ferromagnetic", "kind_of_order_is_decided_in_this_method": false, "net_moment_μB_per_formula_unit": 1.0, "magnetisation_T": 0.047, "site_moments_μB": {"Sb": 0.19, "Cl": 0.11}, "with_spin_orbit": {"sizes_of_spin_moments_μB": {"Sb": 0.19}, "net_spin_moment_μB_per_formula_unit": 1.0}, "without_it_on_the_same_k_points": {"sizes_of_spin_moments_μB": {"Sb": 0.19}, "net_spin_moment_μB_per_formula_unit": 1.0}}, "ground_state": {"method": "r²SCAN+rVV10", "program": "dft", "energy_above_hull_meV_per_atom": 65}, "notes_on_the_results": {"notes": ["The magnetic order is undecided, since the lowest states are too close to rank with confidence. One of them has opposed spins and no net moment, and the values are for another.", "This is the lowest state found from seven collinear starts. The gap depends on the order: in r²SCAN+rVV10 and on the same k-points, another state, with opposed spins and no net moment, has a gap that is 0.09 eV wider.", "In r²SCAN+rVV10, a gap as narrow as this crystal's is often half the real one, or less.", "By the formula's charges, its Sb has a partly filled s shell, so in the real crystal those ions may split into two valences, and have no moments. In our tests the lowest forms of BaBiO₃, SrBiO₃ and BiO₂ had two Bi sites and no moments."]}}